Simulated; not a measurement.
{"formula": "SnSb4Se7", "space_group": "P2_1/m", "property": "spin–orbit splittings at the band edges", "method": {"name": "r²SCAN with spin–orbit coupling", "program": "dft", "known_error": "In our tests on 11 semiconductors with no atom heavier than tellurium, r²SCAN's split-off energies were typically 5% under the measured ones (in Carrier and Wei, arXiv:cond-mat/0403409), while its gaps are usually too narrow, and its spin splittings have had only one test against measurement (Sakano et al., arXiv:1205.3005)."}, "notes": ["The bands, and so the gap, were made self-consistent with spin–orbit coupling, with no atom moved.", "The crystal has an inversion, which with time reversal keeps every level twofold, so no band's spins are split.", "Coordinates of k are in the reciprocal axes of the conventional cell."], "caution": "The crystal's structure or ground state is in some doubt; see the notes after the results.", "values": {"r²SCAN_gap_without_the_coupling_eV": 0.47, "r²SCAN_gap_with_the_coupling_eV": 0.42, "valence_top_at": "Γ", "conduction_bottom_at": "zone-boundary point k = (0.5, 0, 0)", "valence_spin_splitting_meV": 0, "valence_spin_splitting_coefficient_α_eV_Å": 0, "conduction_spin_splitting_meV": 0, "conduction_spin_splitting_coefficient_α_eV_Å": 0}, "structure": {"cell": {"a": 11.651, "b": 4.019, "c": 14.764, "beta": 104.55}, "sites": [["Sn", "2e", 0.1232, 0.25, 0.2809], ["Sb", "2e", 0.4238, 0.25, 0.8779], ["Sb", "2e", 0.5526, 0.25, 0.617], ["Sb", "2e", 0.8341, 0.25, 0.0248], ["Sb", "2e", 0.8455, 0.25, 0.4612], ["Se", "2e", 0.0241, 0.25, 0.8939], ["Se", "2e", 0.0171, 0.25, 0.6143], ["Se", "2e", 0.2689, 0.25, 0.4605], ["Se", "2e", 0.3869, 0.25, 0.0442], ["Se", "2e", 0.5568, 0.25, 0.3204], ["Se", "2e", 0.7278, 0.25, 0.7643], ["Se", "2e", 0.7485, 0.25, 0.1761]], "relaxed_in": "r²SCAN+rVV10", "starting_structure": "a guess, made by putting other elements into another crystal's structure, and relaxing or resizing it with learned potentials"}, "ground_state": {"method": "r²SCAN+rVV10", "program": "dft", "energy_above_hull_meV_per_atom": 8, "magnetic_order": "none"}, "notes_on_the_results": {"notes": ["Without the coupling, neither edge is a threefold level that lies clear of the other bands, so no split-off energy is given.", "The remaining notes are on the crystal's structure and ground state.", "In r²SCAN+rVV10, a gap as narrow as this crystal's is often half the real one, or less."]}, "run_times": {"this_property": ["r²SCAN single point (24 atoms, 18 k-points): 28 s on 4 vCPUs (Intel Xeon).", "r²SCAN single point (24 atoms, 60 k-points): 21 s on 16 vCPUs (Intel Xeon).", "r²SCAN single point with band energies, 3 runs (24 atoms, 42 k-points): from 13 s (bands at 31 k-points) to 22 s (bands at 85 k-points) on 16 vCPUs, summing to 55 s.", "r²SCAN+SOC single point with band energies (24 atoms, 24 k-points, with a search for the band edges over many further k-points): 73 s on 16 vCPUs (Intel Xeon).", "Together these used 42 vCPU-minutes."]}}